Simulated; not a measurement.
{"formula": "Cu3Mn4ThO12", "space_group": "Im-3", "property": "magnetic ordering temperature, exchange couplings and magnons", "method": {"name": "r²SCAN linear response, with a classical Monte Carlo", "program": "The DFT code and UppASD 6.0.2"}, "notes": ["The spins are turned slightly, with all the electrons free to relax, and the energy is mapped on E = −Σ J e·e over pairs of unit vectors, so a positive J favours parallel spins.", "The response leaves out the U with which the crystal was relaxed.", "The Curie–Weiss temperature is much rougher than an ordering temperature, and can have the wrong sign where couplings compete.", "A coupling's neighbours are the number of such pairs that an atom of its first site has, on average.", "The values leave out spin–orbit coupling.", "The remaining notes are on the crystal's structure and ground state.", "r²SCAN+U can choose the wrong magnetic order, or give one to a crystal that really has none."], "caution": "Some of these results are doubtful; see the notes after them.", "structure": {"cell": {"a": 7.365}, "sites": [["Cu", "6b", 0, 0.5, 0.5], ["Mn", "8c", 0.25, 0.25, 0.25], ["Th", "2a", 0, 0, 0], ["O", "24g", 0, 0.1775, 0.2979]], "relaxed_in": "r²SCAN+U (U = 3 eV on Cu and 1.7 eV on Mn)", "starting_structure": "a measured one from the Crystallography Open Database"}, "values": {"curie_temperature_K": 490, "mean_field_temperature_K": 570, "curie_weiss_temperature_K": 570, "model_keeps_the_order": true, "magnon_bandwidth_meV": 132, "spin_wave_stiffness_meV_Å2": 448, "exchange_stiffness_pJ_per_m": 9.9, "mean_spins_with_what_they_induce_μB": {"Mn": 2.75}, "chief_couplings": [{"pair": "Mn–Mn", "distance_Å": 3.68, "neighbours": 6, "J_meV": 12.0}, {"pair": "Mn–Mn", "distance_Å": 5.21, "neighbours": 12, "J_meV": 3.9}, {"pair": "Mn–Mn", "distance_Å": 6.38, "neighbours": 6, "J_meV": 1.4}, {"pair": "Mn–Mn", "distance_Å": 6.38, "neighbours": 2, "J_meV": 0.1}, {"pair": "Mn–Mn", "distance_Å": 7.36, "neighbours": 6, "J_meV": 3.5}]}, "measured": ["Measured: Curie temperature 430 K.", "Measured: Curie temperature 450 K (CaCu3Mn4O12 type, approximate)."], "ground_state": {"method": "r²SCAN+U", "program": "dft", "energy_above_hull_meV_per_atom": 0, "magnetic_order": "ferrimagnetic"}, "notes_on_the_results": {"notes": ["An oxide or a halide without a gap is often a false metal, whose couplings can be far from the real crystal's.", "In this calculation it is a metal. The moment on Cu (0.57 μB) counts as induced, and not as a spin. Induced moments are by Hirshfeld's partitioning.", "All of one atom's couplings add up to: Mn +147 meV. The model fades them out between 12 and 24 Å, and each sum is of the faded ones, though the chief couplings are given whole.", "In the model this order is stable against every small turn, so no spiral, canting or other order lies lower.", "The magnons are from linear spin-wave theory without anisotropy. The higher magnons would be broadened by the electrons' spin flips.", "The response is on a k-mesh of 512 points, with a smearing of 0.1 eV.", "A metal's distant couplings converge slowly. In our test on 142 metals of up to 16 atoms, by the force theorem, a k-mesh 1.5 times as fine, with the couplings faded out by 36 Å, changed the mean-field temperature by a median 1%. It changed those stiffnesses and magnon speeds that we would give as values by a median 3%, and one in ten by over 14%, and it reversed the order's stability against small turns in 9 of the metals.", "The remaining notes are on the crystal's structure and ground state.", "The Mn ions lie on a symmetry axis and, by a rough count from the net moment, may have their d level partly filled, and no run started from a Jahn–Teller distortion that alternates from ion to ion. So r²SCAN+U could have missed a gap that needs such a distortion, or an order of the orbitals or charges.", "The crystal comes out as a metal with its U, which suits insulators: a U favours moments, and an order of charges or orbitals that would open a gap can be missed."]}, "run_times": {"this_property": ["r²SCAN single point (20 atoms, 5×5×5 k-mesh, spin-polarised, light settings): 23 s on 4 vCPUs (AMD EPYC).", "r²SCAN single point with exchange couplings (20 atoms, 8×8×8 k-mesh, spin-polarised): 7.2 min on 8 vCPUs (Intel Xeon).", "UppASD, classical Heisenberg Monte Carlo temperature scan with the model's ground state and spin waves (4 spins and 2,376 couplings per cell, supercells of some thousands of spins): 4.8 min on 2 vCPUs (AMD EPYC).", "Together these used 68 vCPU-minutes."]}}